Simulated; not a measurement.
{"material": "amorphous SiO₂/largely crystalline HfO₂ with an oxide layer of 75% Ge and 25% Pr", "family": "dipole layers between amorphous silica and largely crystalline hafnia", "design": {"dopant": "Ge", "codopant": "Pr", "share": 25}, "added_cations_1e14_per_cm2": {"Ge": 5.44, "Pr": 1.81}, "method": "Learned potentials made this structure. NEP89 quenched the two films, and PET-MAD relaxed them, and then, with every mass set to 25 u, melted the middle of the stack at 5000 K, held it at 3200 K for 4.5 ps, cooled it to 1400 K in 9 ps and then to 100 K, and relaxed it. r²SCAN in our DFT code at 500 eV (PAW, Γ point, dipole correction) then relaxed it for up to 12 steps, towards 0.12 eV/Å. Atoms tagged 0 stayed where the potentials put them, and those tagged 2 moved as one body. The undoped stacks' and crystalline oxides' values were calculated beforehand in our DFT code, with the same PAW files. A threshold shift is the vacuum step of a blank, which is the same stack with a layer of HfO₂, less this stack's. The learned potential is poor for open 4f shells, so it melted La in place of Pr, and only the DFT relaxation tells the two apart. There Pr is trivalent, with its 4f electrons held in the core, so their levels are left out of the gap.", "check_against_measurements": "This method missed its check: for six elements, differences between mean shifts were 0.32 V off, where 0.25 was allowed and predicting no change gives 0.44. That supports a large change's direction, and not its size. The other quantities are unchecked. No measured shift was compared for Ge. No measured shift was compared for Pr.", "limits": "There is no silicon channel, gate metal or fixed charge, and the layer was put at the interface by hand. The potentials have no explicit long-range electrostatics. PET-MAD's energies favour large dipoles more than r²SCAN's do, so it probably exaggerates differences between layers. The slab's free faces can set its gap. The melt's height is fixed by an assumed volume for each oxide, which the added thickness mostly repeats.", "note": "This is one small glass. Its step scatters from glass to glass by 0.6 to 1.2 V, depending on the layer, so only the mean of many is a prediction. A state's shares are as our DFT code divides it among the atoms, and another division would give other shares.", "caution": "Some of these results are doubtful; see the notes after them.", "zero_of_the_shifts": "The blank only adds HfO₂ to HfO₂, which should shift nothing, yet its vacuum step lies 0.26 ± 0.05 V from that of the stack with no layer, for an unknown cause. So the zero of these shifts is unsure by about that much, and those from the blank were mostly more negative than the measured ones. This layer's mean shift is negative from the blank and positive from the stack with no layer, so the calculation doesn't show which way it moves a threshold.", "threshold_shift_of_all_cells_V": {"mean": -0.194, "standard_error": 0.071, "cells": 126, "mean_from_the_stack_with_no_layer": 0.079}, "r2SCAN": {"vacuum_step_hafnia_less_silica_eV": -0.817, "slab_gap_eV": 3.547, "highest_filled_state_shares": {"O": 0.94, "Si": 0.0, "Hf": 0.06, "Ge": 0.0, "Pr": 0.0}, "lowest_empty_state_shares": {"O": 0.58, "Si": 0.03, "Hf": 0.18, "Ge": 0.2, "Pr": 0.02}, "threshold_shift_V": -0.772, "largest_force_left_eV_per_angstrom": 0.113, "dopants": {"Ge": {"effective_coordination_number": 4.06, "oxygen_bond_angstrom": 1.76, "share_of_its_oxygens_on_Si": 0.26, "share_of_its_oxygens_on_Hf": 0.65}, "Pr": {"effective_coordination_number": 5.21, "oxygen_bond_angstrom": 2.407, "share_of_its_oxygens_on_Si": 0.18, "share_of_its_oxygens_on_Hf": 0.82}}, "Si_O_Si_bridges": 43, "oxygens_on_one_Si": 10, "O_O_bonds": 0}, "structure_from_the_learned_potentials": {"cell_angstrom": [10.5, 10.5, 29.0], "elements": "O Si O O Si O O O O O O O Si Si O O Si Si O O Si O O O O O O Si Si O Si Si O Si Si Si O Si O O O Si Si O O O O O Si Si O O Si Si O O O O O O Si O O O O Si O O O O Si O O O O Hf O O Hf O O O O O O O Hf O O O O O O Hf O O O O Hf O O O Hf Hf O O Hf Hf O O O O O O O O Hf O Hf O Hf Hf O Hf O Hf O Hf O Hf Hf O Hf O O Hf O Hf Hf O O Hf O Hf O Ge O O O O Ge O O O Pr Ge O O O Ge O Pr Ge O Ge O O", "tags": "11101010001001110000010010011111101100010101111100010010000101001011001012222211221111222121212211221211112221111112122212222121211121212221121111111111111111111111111", "positions_angstrom": [[3.265, 5.244, 10.473], [1.687, 7.862, 11.496], [9.821, 6.027, 14.223], [10.174, 3.996, 5.131], [4.892, 2.123, 11.067], [6.128, 1.006, 5.609], [5.932, 1.208, 10.26], [4.032, 7.667, 8.233], [0.287, 7.834, 7.447], [8.171, 8.088, 7.797], [3.62, 1.173, 11.49], [9.475, 1.37, 5.523], [5.433, 10.312, 6.504], [3.213, 3.976, 9.423], [9.6, 9.165, 9.775], [8.662, 0.124, 11.688], [9.619, 8.668, 8.197], [2.504, 10.096, 6.765], [2.319, 4.42, 5.51], [2.261, 8.677, 5.963], [0.765, 8.012, 5.903], [6.846, 6.935, 9.845], [1.303, 0.606, 6.392], [10.314, 9.224, 5.292], [8.009, 6.264, 12.125], [5.412, 8.695, 6.186], [7.575, 3.194, 5.433], [3.784, 5.776, 11.913], [3.462, 10.056, 11.753], [4.485, 3.138, 9.897], [6.722, 7.009, 11.445], [9.232, 0.272, 10.127], [0.27, 7.169, 11.781], [4.936, 7.294, 6.928], [2.778, 3.885, 14.316], [0.496, 2.824, 10.466], [6.409, 2.52, 7.736], [6.594, 1.3, 8.797], [6.242, 6.45, 7.376], [1.903, 3.079, 9.661], [8.523, 5.543, 8.355], [7.874, 9.534, 12.641], [10.264, 0.127, 6.176], [8.136, 1.023, 9.213], [10.07, 3.988, 9.737], [4.061, 9.241, 10.455], [5.348, 6.247, 11.914], [0.564, 2.889, 12.058], [9.132, 2.937, 5.84], [0.816, 5.0, 5.764], [6.099, 10.469, 7.986], [1.993, 7.745, 9.902], [6.217, 2.586, 6.11], [9.75, 4.507, 8.229], [2.83, 7.015, 12.315], [9.269, 3.171, 7.444], [0.504, 5.069, 7.362], [4.152, 6.164, 6.052], [0.719, 6.55, 5.199], [4.11, 9.83, 13.196], [3.755, 4.588, 6.282], [3.664, 4.601, 13.122], [2.544, 9.824, 8.357], [3.454, 4.271, 7.846], [9.059, 8.633, 13.304], [7.463, 6.754, 8.368], [9.877, 0.864, 16.324], [9.842, 3.163, 14.948], [3.888, 0.28, 6.363], [4.923, 3.544, 5.784], [3.185, 8.614, 9.222], [9.679, 10.195, 7.639], [3.997, 0.644, 19.951], [2.748, 2.467, 21.849], [0.022, 2.458, 22.043], [4.152, 7.708, 22.339], [2.78, 0.71, 23.8], [8.031, 0.71, 23.8], [3.411, 0.284, 14.823], [0.957, 9.158, 18.556], [0.016, 5.955, 22.048], [8.026, 4.209, 23.814], [4.356, 6.182, 18.456], [6.67, 3.941, 20.251], [9.7, 2.423, 18.278], [1.081, 6.102, 18.759], [9.399, 4.205, 22.339], [2.776, 4.207, 23.809], [0.341, 0.704, 23.858], [3.98, 3.885, 15.537], [2.739, 5.953, 21.852], [2.117, 3.354, 17.825], [7.989, 5.953, 21.853], [2.571, 9.565, 19.644], [7.998, 2.469, 21.853], [0.022, 9.453, 22.04], [1.581, 10.284, 14.655], [1.513, 1.008, 19.443], [1.489, 2.458, 23.431], [8.028, 7.706, 23.804], [6.581, 5.124, 15.037], [5.587, 7.713, 23.869], [2.757, 5.866, 19.793], [10.357, 0.378, 18.269], [1.587, 4.015, 20.184], [4.065, 4.254, 20.123], [4.152, 4.209, 22.338], [6.74, 2.461, 23.436], [5.268, 9.458, 22.047], [10.005, 4.955, 16.897], [6.703, 0.869, 19.385], [2.404, 2.316, 14.28], [8.956, 7.895, 20.134], [9.35, 4.149, 20.136], [7.208, 10.327, 13.853], [0.337, 7.706, 23.864], [8.577, 2.374, 16.443], [5.592, 0.709, 23.861], [9.404, 7.704, 22.336], [5.585, 4.209, 23.867], [7.824, 9.535, 19.778], [4.158, 0.711, 22.335], [2.776, 7.706, 23.806], [6.736, 5.958, 23.439], [5.273, 2.462, 22.046], [8.02, 2.552, 19.719], [5.265, 5.961, 22.052], [5.288, 0.332, 18.015], [2.746, 9.457, 21.85], [0.241, 4.2, 18.744], [5.863, 3.5, 14.122], [6.95, 5.976, 17.895], [1.488, 9.454, 23.431], [3.31, 1.049, 16.832], [7.998, 9.456, 21.851], [2.874, 2.489, 19.738], [0.334, 4.205, 23.865], [9.409, 0.706, 22.333], [6.738, 9.458, 23.433], [4.679, 2.699, 18.128], [7.339, 3.291, 17.847], [1.484, 5.953, 23.435], [3.371, 7.756, 20.241], [5.829, 4.48, 18.683], [9.195, 0.659, 20.147], [4.957, 7.77, 17.887], [8.841, 9.599, 18.085], [4.996, 1.703, 14.596], [3.805, 9.161, 18.027], [5.646, 2.946, 12.24], [9.425, 6.986, 12.869], [6.99, 0.916, 16.764], [8.298, 7.395, 16.029], [6.142, 8.889, 18.672], [0.205, 1.216, 13.712], [6.889, 6.456, 16.166], [1.644, 4.858, 14.873], [5.365, 7.39, 16.235], [6.808, 8.581, 11.874], [10.427, 4.766, 15.208], [0.006, 1.268, 10.138], [9.622, 7.387, 17.946], [3.439, 2.776, 16.844], [5.126, 10.065, 15.919], [6.364, 0.628, 15.126], [1.891, 9.47, 11.837], [7.361, 2.358, 14.734]]}, "structure_after_r2SCAN": {"cell_angstrom": [10.5, 10.5, 29.0], "elements": "O Si O O Si O O O O O O O Si Si O O Si Si O O Si O O O O O O Si Si O Si Si O Si Si Si O Si O O O Si Si O O O O O Si Si O O Si Si O O O O O O Si O O O O Si O O O O Si O O O O Hf O O Hf O O O O O O O Hf O O O O O O Hf O O O O Hf O O O Hf Hf O O Hf Hf O O O O O O O O Hf O Hf O Hf Hf O Hf O Hf O Hf O Hf Hf O Hf O O Hf O Hf Hf O O Hf O Hf O Ge O O O O Ge O O O Pr Ge O O O Ge O Pr Ge O Ge O O", "tags": "11101010001001110000010010011111101100010101111100010010000101001011001012222211221111222121212211221211112221111112122212222121211121212221121111111111111111111111111", "positions_angstrom": [[3.319, 5.301, 10.388], [1.624, 7.904, 11.424], [10.021, 6.343, 14.166], [10.174, 3.996, 5.131], [4.893, 2.13, 11.025], [6.128, 1.006, 5.609], [5.948, 1.193, 10.263], [4.032, 7.667, 8.233], [0.287, 7.834, 7.447], [8.171, 8.088, 7.797], [3.627, 1.18, 11.458], [9.475, 1.37, 5.523], [5.433, 10.312, 6.504], [3.228, 3.989, 9.41], [9.594, 9.196, 9.767], [8.679, 0.254, 11.625], [9.619, 8.668, 8.197], [2.504, 10.096, 6.765], [2.319, 4.42, 5.51], [2.261, 8.677, 5.963], [0.765, 8.012, 5.903], [6.865, 6.95, 9.847], [1.303, 0.606, 6.392], [10.314, 9.224, 5.292], [7.946, 6.379, 12.194], [5.412, 8.695, 6.186], [7.575, 3.194, 5.433], [3.75, 5.853, 11.841], [3.45, 10.062, 11.717], [4.487, 3.116, 9.836], [6.691, 7.106, 11.433], [9.26, 0.319, 10.064], [0.162, 7.282, 11.633], [4.936, 7.294, 6.928], [2.712, 3.959, 14.19], [0.499, 2.839, 10.445], [6.409, 2.52, 7.736], [6.594, 1.3, 8.797], [6.242, 6.45, 7.376], [1.919, 3.117, 9.686], [8.523, 5.543, 8.355], [7.855, 9.672, 12.552], [10.264, 0.127, 6.176], [8.147, 1.053, 9.163], [10.074, 4.005, 9.732], [4.064, 9.22, 10.443], [5.296, 6.381, 11.889], [0.524, 2.906, 12.029], [9.132, 2.937, 5.84], [0.816, 5.0, 5.764], [6.099, 10.469, 7.986], [1.97, 7.746, 9.846], [6.217, 2.586, 6.11], [9.75, 4.507, 8.229], [2.723, 7.02, 12.262], [9.269, 3.171, 7.444], [0.504, 5.069, 7.362], [4.152, 6.164, 6.052], [0.719, 6.55, 5.199], [4.084, 9.844, 13.163], [3.755, 4.588, 6.282], [3.614, 4.637, 12.991], [2.544, 9.824, 8.357], [3.454, 4.271, 7.846], [9.056, 8.81, 13.226], [7.463, 6.754, 8.368], [9.795, 1.098, 16.077], [9.697, 3.394, 14.726], [3.888, 0.28, 6.363], [4.923, 3.544, 5.784], [3.18, 8.612, 9.21], [9.679, 10.195, 7.639], [3.915, 0.793, 19.729], [2.672, 2.632, 21.614], [-0.054, 2.623, 21.809], [4.076, 7.873, 22.104], [2.704, 0.875, 23.565], [7.956, 0.875, 23.566], [3.335, 0.372, 14.728], [0.877, 9.33, 18.286], [-0.06, 6.12, 21.813], [7.95, 4.374, 23.58], [4.239, 6.355, 18.221], [6.573, 4.11, 20.054], [9.581, 2.589, 18.067], [0.953, 6.272, 18.579], [9.323, 4.37, 22.104], [2.7, 4.372, 23.575], [0.266, 0.868, 23.624], [3.936, 3.998, 15.381], [2.664, 6.118, 21.617], [2.014, 3.507, 17.602], [7.914, 6.118, 21.619], [2.487, 9.727, 19.409], [7.923, 2.634, 21.619], [-0.053, 9.618, 21.805], [1.529, 10.335, 14.557], [1.43, 1.172, 19.22], [1.414, 2.623, 23.197], [7.953, 7.871, 23.57], [6.538, 5.237, 14.911], [5.512, 7.878, 23.634], [2.66, 6.038, 19.563], [10.273, 0.56, 18.045], [1.506, 4.173, 19.967], [3.976, 4.428, 19.896], [4.076, 4.374, 22.104], [6.665, 2.626, 23.201], [5.193, 9.623, 21.812], [9.896, 5.135, 16.734], [6.632, 1.033, 19.208], [2.316, 2.394, 14.216], [8.901, 8.061, 19.876], [9.259, 4.298, 19.935], [7.173, 10.484, 13.732], [0.262, 7.871, 23.629], [8.46, 2.605, 16.249], [5.516, 0.874, 23.627], [9.328, 7.869, 22.101], [5.509, 4.374, 23.633], [7.765, 9.689, 19.538], [4.082, 0.876, 22.1], [2.701, 7.871, 23.572], [6.66, 6.123, 23.204], [5.197, 2.627, 21.811], [7.912, 2.722, 19.509], [5.19, 6.126, 21.818], [5.213, 0.491, 17.85], [2.671, 9.622, 21.616], [0.147, 4.354, 18.559], [5.775, 3.633, 14.002], [6.838, 6.195, 17.733], [1.413, 9.618, 23.196], [3.232, 1.174, 16.712], [7.923, 9.621, 21.617], [2.795, 2.649, 19.522], [0.259, 4.37, 23.63], [9.333, 0.87, 22.099], [6.663, 9.623, 23.198], [4.601, 2.864, 17.943], [7.236, 3.506, 17.644], [1.409, 6.118, 23.201], [3.263, 7.922, 20.01], [5.737, 4.672, 18.495], [9.136, 0.812, 19.914], [4.873, 7.932, 17.653], [8.764, 9.786, 17.836], [4.912, 1.822, 14.469], [3.703, 9.301, 17.801], [5.636, 3.023, 12.142], [9.39, 7.157, 12.816], [6.92, 1.122, 16.607], [8.222, 7.541, 15.806], [6.049, 9.053, 18.471], [0.077, 1.31, 13.705], [6.815, 6.617, 15.991], [1.608, 4.93, 14.784], [5.274, 7.528, 16.003], [6.807, 8.694, 11.791], [10.382, 4.936, 15.069], [0.044, 1.294, 10.049], [9.618, 7.595, 17.708], [3.356, 2.904, 16.67], [5.089, 10.199, 15.805], [6.293, 0.776, 14.986], [1.875, 9.501, 11.76], [7.283, 2.491, 14.542]]}, "notes_on_the_results": {"known_limit": "Where our DFT code holds a lanthanide's 4f shell in the core, it uses pslibrary's PAW files with an added f projector. That projector was set by agreement with VASP, so a repeat in VASP isn't wholly independent. "}, "run_times": ["melt and quench of 2 cells with the learned potential PET-MAD, 64 runs (167 atoms): 2,354 to 7,652 s each on 4 vCPUs (AMD EPYC, Intel Xeon).", "r²SCAN relaxation in our DFT code, 128 runs (167 atoms): 115 to 1,089 s each on 16 vCPUs (AMD EPYC, Intel Xeon).", "HSE06 single point in our DFT code, 4 runs (167 atoms): 449 to 905 s each on 16 vCPUs (AMD EPYC, Intel Xeon)."]}